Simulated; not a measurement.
{"material": "P6₃/mmc Ti₃Al(0001) on I4/mcm Pt₃Ge(101)", "family": "joints between two conductors", "design": {"substrate": "Pt3Ge", "film": "Ti3Al", "fit": 1}, "method": "One abrupt interface between two stoichiometric slabs in vacuum, at 0 K, with the film strained to the substrate. Indices are on the axes of each space group's standard setting. Each crystal was relaxed beforehand in r²SCAN+rVV10 in VASP. The learned potential PET-MAD ranked its faces and endings, and with D3 chose the arrangement, and but for magnetic metals and some other magnets set the film's thinning and inner displacements and each slab's far face, which DFT holds as they are. r²SCAN+rVV10 in our DFT code (PAW, 480 eV, dipole correction) relaxed up to 6 Å on each side of the interface, and the same atoms of each slab alone, for up to three pairs of endings. The values are those of the pair with the highest work of separation less the cost of its two cuts, which is the potential's less what the bare slabs gain in DFT.", "check_against_measurements": {"summary": "The works were compared with published values for 30 pairs. The 6 pairs of solid elements, whose values rest on estimated surface energies, were 0.27 J/m² off (root mean square), but the 24 of a metal on a carbide, nitride or boride, mostly measured as liquid drops and then raised by 28% (the median by which the solid metals' calculated surface energies exceed their liquids' measured surface tensions), were 1.3 J/m² too high on average, and their differences hardly beat predicting none (1.15 against 1.26 J/m²). The work functions of 41 faces, nearly all of elements, were 0.31 eV off, and 0.11 eV too low on average. Works between other compounds, and the distance, are unchecked. About a fifth of the library was added after this comparison: most of its magnets, ordered alloys and semimetals, every crystal of over 24 atoms, and those with Pr, Nd or a noble gas.", "properties": {"work of separation": {"bar": "missed, with an error in a change of 1.18 J/m², against a bar of 0.45 and 1.44 for predicting no change", "least_change_taken_as_resolved": "1.45 J/m²"}, "contact potential": {"bar": "missed, with an error in a change of 0.41 eV, against a bar of 0.30 and 0.82 for predicting no change", "least_change_taken_as_resolved": "0.45 eV"}}}, "warnings": ["Nothing tests how far the two crystals would react in time, or whether this interface could be grown. Other faces, endings or oxygen contents can give very different values."], "substrate": {"formula": "Pt3Ge", "space_group": "I4/mcm", "lattice_lengths_A": [5.519, 5.519, 7.98], "face": "(101)", "cells_in_the_ending": 1, "outer_planes_before_relaxing": "Pt₂Ge, Pt at 0.5 Å, Pt₂Ge at 2.4 Å, Pt at 2.8 Å", "on_the_relaxed_bare_face": "each element's outermost atom lies at a depth of 0.0 Å for Ge and 0.1 Å for Pt", "bare_work_function_eV": 5.41}, "film": {"formula": "Ti3Al", "space_group": "P6_3/mmc", "lattice_lengths_A": [5.74, 5.74, 4.624], "face": "(0001)", "cells_in_the_ending": 1, "outer_planes_before_relaxing": "Ti₃Al, Ti₃Al at 2.3 Å", "on_the_relaxed_bare_face": "each element's outermost atom lies at a depth of 0.0 Å for Al and 0.1 Å for Ti", "note": "The lattice lengths are the unstrained crystal's, and the bare levels the strained film's.", "bare_work_function_eV": 4.43}, "fit": "1 cell of Ti₃Al(0001) on 1 of Pt₃Ge(101), with [2-1-10] along [010], in 26.8 Å² and 44 atoms; the film is strained by −2.4% and −3.9% in the plane and +1.7% along its normal", "values": {"work_of_separation_J_per_m2": 5.07, "shortest_distance_across_A": 2.57, "contact_potential_eV": -0.98}, "standard_errors": {}, "definitions": {"work_of_separation_J_per_m2": "The energy to part the interface into two relaxed slabs, with the film still strained.", "shortest_distance_across_A": "The shortest distance between an atom of the substrate and one of the film.", "contact_potential_eV": "The film's work function less the substrate's, on the bare faces that join."}, "search": ["the learned potential PET-MAD, with D3's dispersion, relaxed 32 placings, and has a work of separation of 5.20 J/m² for this one", "Pt₃Ge ends, before relaxing and in one cell of its face, in Pt₂Ge, Pt at 0.5 Å, Pt₂Ge at 2.4 Å, Pt at 2.8 Å", "Ti₃Al ends, before relaxing and in one cell of its face, in Ti₃Al, Ti₃Al at 2.3 Å"], "other_endings": [], "bonding": "shortest distance across 2.57 Å (Al–Pt, the film's atom first); contacts within 1.17 times their covalent radii and 0.7 Å of both atoms' shortest: Al–Pt 11.2 per nm² at 2.57–2.79 Å, Ti–Pt 22.4 per nm² at 2.59–2.85 Å, Ti–Ge 11.2 per nm² at 2.84–2.88 Å", "structure": {"cell_A": [[5.519, 0.0, 0.0], [2.759, 4.851, 0.0], [0.0, 0.0, 38.4]], "symbols": "Pt Pt Ge Pt Pt Pt Ge Pt Pt Pt Ge Pt Pt Pt Ge Pt Pt Pt Ge Pt Pt Pt Ge Pt Ti Ti Ti Al Ti Ti Ti Al Ti Ti Ti Al Ti Ti Ti Al Ti Ti Ti Al", "substrate_atoms": 24, "positions_from_the_learned_potential_A": [[1.71, 0.77, 7.72], [2.57, 3.59, 7.9], [5.64, 3.52, 7.59], [4.37, 1.44, 7.97], [6.44, 2.44, 9.81], [2.82, 0.33, 10.19], [5.34, 0.24, 9.93], [3.8, 2.97, 10.37], [7.24, 4.01, 12.08], [5.52, 1.78, 12.34], [2.76, 1.78, 12.34], [4.46, 4.39, 12.61], [3.82, 0.74, 14.35], [2.81, 3.38, 14.6], [5.44, 3.38, 14.66], [1.04, 1.18, 14.85], [4.48, 2.18, 16.68], [5.44, 4.85, 16.84], [0.16, 0.04, 16.97], [1.79, 2.7, 17.1], [3.89, 3.85, 19.18], [5.57, 1.61, 19.25], [2.67, 1.6, 19.14], [6.61, 4.22, 19.35], [2.66, 3.32, 30.71], [1.22, 0.76, 30.71], [4.1, 0.76, 30.7], [5.42, 3.22, 30.81], [5.43, 4.79, 28.43], [4.06, 2.4, 28.43], [6.79, 2.41, 28.43], [8.19, 4.83, 28.38], [2.67, 3.26, 26.06], [1.26, 0.79, 26.06], [4.06, 0.79, 26.06], [5.42, 3.22, 26.06], [5.42, 4.77, 23.72], [4.07, 2.42, 23.72], [6.77, 2.4, 23.71], [8.18, 4.83, 23.72], [2.62, 3.24, 21.42], [1.28, 0.75, 21.41], [4.06, 0.83, 21.46], [5.41, 3.21, 21.38]], "relaxed_positions_A": [[1.71, 0.77, 7.72], [2.57, 3.59, 7.9], [5.64, 3.52, 7.59], [4.37, 1.44, 7.97], [6.44, 2.44, 9.81], [2.82, 0.33, 10.19], [5.34, 0.24, 9.93], [3.8, 2.97, 10.37], [7.24, 4.01, 12.08], [5.52, 1.78, 12.34], [2.76, 1.78, 12.34], [4.46, 4.39, 12.61], [3.82, 0.74, 14.35], [2.8, 3.36, 14.6], [5.49, 3.36, 14.62], [1.04, 1.15, 14.85], [4.49, 2.25, 16.68], [5.45, 4.91, 16.86], [0.13, 0.05, 16.95], [1.75, 2.72, 17.1], [3.9, 3.86, 19.19], [5.6, 1.64, 19.26], [2.71, 1.59, 19.11], [6.63, 4.23, 19.37], [2.71, 3.31, 30.75], [1.27, 0.76, 30.75], [4.15, 0.76, 30.75], [5.47, 3.22, 30.85], [5.48, 4.78, 28.47], [4.11, 2.4, 28.48], [6.84, 2.4, 28.48], [8.24, 4.83, 28.43], [2.72, 3.26, 26.11], [1.31, 0.79, 26.11], [4.11, 0.78, 26.11], [5.47, 3.22, 26.1], [5.46, 4.77, 23.73], [4.11, 2.42, 23.73], [6.83, 2.4, 23.71], [8.23, 4.83, 23.77], [2.67, 3.27, 21.45], [1.32, 0.75, 21.44], [4.09, 0.82, 21.51], [5.45, 3.21, 21.41]], "largest_force_eV_per_A": 0.047}, "run_times": ["structure search with the learned potential PET-MAD and D3 (44 atoms): 128 s on 16 vCPUs (AMD EPYC).", "r²SCAN+rVV10 relaxation of a slab in our DFT code, 3 runs (20 to 44 atoms): 34 to 109 s each on 16 vCPUs (AMD EPYC).", "r²SCAN+rVV10 single point of a slab in our DFT code, 3 runs (20 to 44 atoms): 20 to 151 s each on 16 vCPUs (AMD EPYC, Intel Xeon)."]}